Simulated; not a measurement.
{"formula": "AgSbSe2", "space_group": "C2/c", "property": "spin–orbit splittings at the band edges", "method": {"name": "r²SCAN with spin–orbit coupling", "program": "dft", "known_error": "In our tests on 11 semiconductors with no atom heavier than tellurium, r²SCAN's split-off energies were typically 5% under the measured ones (in Carrier and Wei, arXiv:cond-mat/0403409), while its gaps are usually too narrow, and its spin splittings have had only one test against measurement (Sakano et al., arXiv:1205.3005)."}, "notes": ["The bands, and so the gap, were made self-consistent with spin–orbit coupling, with no atom moved.", "The crystal has an inversion, which with time reversal keeps every level twofold, so no band's spins are split.", "Coordinates of k are in the reciprocal axes of the conventional cell.", "The remaining notes are on the crystal's structure and ground state.", "r²SCAN puts Cu's and Ag's filled d levels too high, so such a compound's gap is typically 0.6 to 1.1 eV too narrow, and can close."], "structure": {"cell": {"a": 8.189, "b": 8.322, "c": 7.067, "beta": 124.55}, "sites": [["Ag", "4e", 0, 0.1171, 0.25], ["Sb", "4e", 0, 0.6097, 0.25], ["Se", "8f", 0.236, 0.3978, 0.2499]], "relaxed_in": "r²SCAN", "starting_structure": "a calculated one from the Alexandria database"}, "values": {"r²SCAN_gap_without_the_coupling_eV": 0.18, "r²SCAN_gap_with_the_coupling_eV": 0.15, "valence_top_at": "near k = (0.9, 0, −0.44)", "conduction_bottom_at": "near k = (0.95, 0, −0.34)", "valence_spin_splitting_meV": 0, "valence_spin_splitting_coefficient_α_eV_Å": 0, "conduction_spin_splitting_meV": 0, "conduction_spin_splitting_coefficient_α_eV_Å": 0}, "measured": ["Measured on AgSbSe2 (Fm-3m): band gap 0.58 eV (298 K)."], "ground_state": {"method": "r²SCAN", "program": "dft", "energy_above_hull_meV_per_atom": 30, "magnetic_order": "none"}, "notes_on_the_results": {"notes": ["Without the coupling, neither edge is a threefold level that lies clear of the other bands, so no split-off energy is given.", "The remaining notes are on the crystal's structure and ground state.", "The crystal lies 30 meV per atom above another structure of this formula, one built by analogy in space group C2/c too but with its atoms arranged differently."]}, "run_times": {"this_property": ["r²SCAN+SOC single point with band energies (8 atoms, 75 k-points, with a search for the band edges over many further k-points): 19 s on 16 vCPUs (AMD EPYC)."]}}